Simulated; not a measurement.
{"formula": "La2O3", "space_group": "Ia-3", "property": "electric field gradients and quadrupole couplings", "method": {"name": "r²SCAN", "program": "dft", "known_error": "In our tests on 74 crystals, 83 quadrupole couplings of various elements lay typically 10% from the measured ones, and within 25% four times in five, though small ones can be far off."}, "notes": ["The gradients are for atoms at rest. Vzz is the tensor's principal value of largest size. A coupling is the size of eQVzz/h, for the isotope's tabulated quadrupole moment Q (Stone, IAEA, INDC(NDS)-0833, 2021). A site's number counts its element's sites in the structure's order.", "The remaining notes are on the crystal's structure and ground state.", "The gap in r²SCAN is typically 20 to 30% too narrow, by our tests."], "caution": "Some of these results are doubtful; see the notes after them.", "structure": {"cell": {"a": 11.38}, "sites": [["La", "8a", 0, 0, 0], ["La", "24d", 0.2789, 0, 0.25], ["O", "48e", 0.102, 0.1392, 0.6285]], "relaxed_in": "r²SCAN", "starting_structure": "a calculated one from the Materials Project"}, "values": {"sites": {"La1": {"Vzz_1e21_V_per_m2": 25.1, "asymmetry": 0.0, "Vzz_axis": "along ⟨111⟩", "isotope": "139La", "quadrupole_coupling_size_MHz": 125, "highest_NQR_line_MHz": 26.8}, "La2": {"Vzz_1e21_V_per_m2": -12.3, "asymmetry": 0.41, "Vzz_axis": "at 45° to its shortest bond (to O)", "isotope": "139La", "quadrupole_coupling_size_MHz": 61.3, "highest_NQR_line_MHz": 12.9}, "O": {"Vzz_1e21_V_per_m2": -0.95, "asymmetry": 0.85, "isotope": "17O", "quadrupole_coupling_size_MHz": 0.59, "highest_NQR_line_MHz": 0.16}}}, "ground_state": {"method": "r²SCAN", "program": "dft", "energy_above_hull_meV_per_atom": 0, "magnetic_order": "none"}, "notes_on_the_results": {"notes": ["Where the asymmetry is near 1, Vzz's sign and axis say little."]}, "run_times": {"this_property": ["r²SCAN single point with electric field gradients (40 atoms, 4×4×4 k-mesh): 9 s on 16 vCPUs (AMD EPYC)."]}}